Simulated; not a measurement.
{"formula": "Sc2IrCu", "space_group": "P4/mmm", "property": "plasma frequency and Fermi velocity", "method": {"name": "r²SCAN", "program": "The DFT code and BoltzTraP2 26.3.1", "known_error": "In our tests on 28 metals, its plasma frequencies missed the measured ones by 13% in the median and were mostly too high, most of all in the magnets Fe and FeSn, at 1.7 and 2.6 times the measured."}, "notes": ["BoltzTraP2 interpolated the bands from 676 irreducible k-points. The sums over the Fermi surface are at 300 K, without spin–orbit coupling. The plasma frequency is Drude's, unscreened. All electrons are taken to have one mean free path λ, which isn't calculated. Correlations that make electrons heavier are left out."], "values": {"plasma_frequency_eV": 5.27, "rms_fermi_velocity_1e5_m_per_s": 5.79, "resistivity_times_mean_free_path_1e-16_ohm_m2": 10.4, "lowest_plasma_frequency_eV": 4.45, "highest_plasma_frequency_eV": 5.64, "resistivity_times_mean_free_path_along_best_axis_1e-16_ohm_m2": 9.06, "resistivity_times_mean_free_path_along_worst_axis_1e-16_ohm_m2": 15.0}, "structure": {"cell": {"a": 4.587, "c": 3.179}, "sites": [["Sc", "2e", 0, 0.5, 0.5], ["Ir", "1a", 0, 0, 0], ["Cu", "1c", 0.5, 0.5, 0]], "relaxed_in": "r²SCAN", "starting_structure": "a calculated one from the Open Quantum Materials Database"}, "ground_state": {"method": "r²SCAN", "program": "dft", "energy_above_hull_meV_per_atom": 22, "magnetic_order": "none"}, "notes_on_the_results": {"notes": ["The plasma frequency is 5.64 eV in the ab plane and 4.45 along c, with a root mean square of 5.27. On their own k-mesh, these sums have 0.53 states per eV and atom at the Fermi level.", "The resistivity times λ is 9.06 × 10⁻¹⁶ Ω m² in the ab plane and 15.0 along c, with a harmonic mean of 10.4.", "The remaining notes are on the crystal's structure and ground state.", "The crystal lies 22 meV per atom above another structure of this formula, one from the Materials Project in space group Fm-3m."]}, "run_times": {"this_property": ["r²SCAN single point with band energies, 5 runs (4 atoms, 648 k-points): from 7 s (bands at 110 k-points) to 12 s (bands at 676 k-points) on 4 vCPUs (AMD EPYC), summing to 50 s.", "BoltzTraP2, band interpolation and Boltzmann transport, 3 runs (4 atoms): from 8 s (5 bands, 110 irreducible k-points) to 14 s (6 bands, 676 irreducible k-points) on 4 vCPUs (Intel Xeon), summing to 30 s.", "Together these used 5.3 vCPU-minutes."]}}